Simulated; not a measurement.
{"formula": "Sr3Ta2O8", "space_group": "C2/c", "property": "infrared spectrum", "method": {"name": "r²SCAN, from the harmonic vibrations at Γ and the Born charges", "program": "dft", "known_error": "In our tests of r²SCAN on 200 measured infrared and Raman lines of 41 crystals, half of the frequencies were within 1.6% and nine in ten within 7%, soft ones worst, but no intensity was compared with a measurement."}, "notes": ["By symmetry, the optical modes are 19Ag + 20Bg, seen in Raman spectra alone; and 18Au + 18Bu, seen in infrared spectra alone.", "Only a few kinds of bond are examined in naming a mode's motion, so it may also stretch others.", "The lines are at their harmonic, transverse frequencies. Stability away from Γ wasn't calculated. Intensities are areas, averaged over directions and for a mole of the formula as it's written. A relative one has the largest as 100, and is null where symmetry forbids the line. Brackets give the direction of the field that is absorbed. Only the main shares of the kinetic energy are given.", "The values leave out spin–orbit coupling.", "The remaining notes are on the crystal's structure and ground state.", "In a wide-gap oxide of Ti, V, Nb, Ta, Mo or W, the gap in r²SCAN is typically 0 to 15% below the measured edge of absorption, by our tests."], "values": {"infrared_active_lines": 36, "strongest_line_cm-1": 286, "its_intensity_km_per_mol": 1309, "total_intensity_km_per_mol": 9467, "highest_polar_longitudinal_frequency_cm-1": 777, "lines": [{"frequency_cm-1": 74, "symmetry": "Bu (⊥ b)", "relative_intensity": 0, "raman_active": false, "kinetic_energy": "Ta 54%, Sr 30%, O 17%"}, {"frequency_cm-1": 75, "symmetry": "Bg", "relative_intensity": null, "raman_active": true, "kinetic_energy": "Sr 64%, Ta 19%, O 18%"}, {"frequency_cm-1": 81, "symmetry": "Bg", "relative_intensity": null, "raman_active": true, "kinetic_energy": "Ta 70%, Sr 18%"}, {"frequency_cm-1": 93, "symmetry": "Au (∥ b)", "relative_intensity": 0, "raman_active": false, "kinetic_energy": "Ta 59%, Sr 31%"}, {"frequency_cm-1": 101, "symmetry": "Ag", "relative_intensity": null, "raman_active": true, "kinetic_energy": "Sr 57%, Ta 34%"}, {"frequency_cm-1": 107, "symmetry": "Bg", "relative_intensity": null, "raman_active": true, "kinetic_energy": "Sr 66%, Ta 29%"}, {"frequency_cm-1": 113, "symmetry": "Bu (⊥ b)", "relative_intensity": 3, "raman_active": false, "kinetic_energy": "Sr 87%"}, {"frequency_cm-1": 116, "symmetry": "Ag", "relative_intensity": null, "raman_active": true, "kinetic_energy": "Sr 60%, Ta 28%"}, {"frequency_cm-1": 119, "symmetry": "Ag", "relative_intensity": null, "raman_active": true, "kinetic_energy": "Sr 57%, Ta 24%, O 19%"}, {"frequency_cm-1": 120, "symmetry": "Bg", "relative_intensity": null, "raman_active": true, "kinetic_energy": "Sr 74%, Ta 16%"}, {"frequency_cm-1": 132, "symmetry": "Bu (⊥ b)", "relative_intensity": 4, "raman_active": false, "kinetic_energy": "Sr 74%, Ta 21%"}, {"frequency_cm-1": 135, "symmetry": "Au (∥ b)", "relative_intensity": 0, "raman_active": false, "kinetic_energy": "Sr 64%, Ta 28%"}, {"frequency_cm-1": 136, "symmetry": "Au (∥ b)", "relative_intensity": 1, "raman_active": false, "kinetic_energy": "Sr 77%, Ta 20%"}, {"frequency_cm-1": 142, "symmetry": "Bg", "relative_intensity": null, "raman_active": true, "kinetic_energy": "Sr 52%, Ta 40%"}, {"frequency_cm-1": 149, "symmetry": "Ag", "relative_intensity": null, "raman_active": true, "kinetic_energy": "Sr 60%, Ta 34%"}, {"frequency_cm-1": 150, "symmetry": "Bu (⊥ b)", "relative_intensity": 3, "raman_active": false, "kinetic_energy": "Sr 59%, Ta 33%"}, {"frequency_cm-1": 162, "symmetry": "Ag", "relative_intensity": null, "raman_active": true, "kinetic_energy": "Ta 54%, Sr 35%"}, {"frequency_cm-1": 163, "symmetry": "Bu (⊥ b)", "relative_intensity": 13, "raman_active": false, "kinetic_energy": "Sr 67%, Ta 17%, O 16%"}, {"frequency_cm-1": 164, "symmetry": "Au (∥ b)", "relative_intensity": 0, "raman_active": false, "kinetic_energy": "Sr 45%, Ta 31%, O 24%"}, {"frequency_cm-1": 175, "symmetry": "Bg", "relative_intensity": null, "raman_active": true, "kinetic_energy": "Sr 69%, O 18%"}, {"frequency_cm-1": 178, "symmetry": "Au (∥ b)", "relative_intensity": 12, "raman_active": false, "kinetic_energy": "Sr 68%, Ta 24%"}, {"frequency_cm-1": 187, "symmetry": "Au (∥ b)", "relative_intensity": 4, "raman_active": false, "kinetic_energy": "Sr 55%, O 26%, Ta 19%"}, {"frequency_cm-1": 190, "symmetry": "Ag", "relative_intensity": null, "raman_active": true, "kinetic_energy": "Sr 53%, O 26%, Ta 20%"}, {"frequency_cm-1": 191, "symmetry": "Bg", "relative_intensity": null, "raman_active": true, "kinetic_energy": "Sr 71%, Ta 20%"}, {"frequency_cm-1": 194, "symmetry": "Bu (⊥ b)", "relative_intensity": 1, "raman_active": false, "kinetic_energy": "Sr 73%, O 18%"}, {"frequency_cm-1": 205, "symmetry": "Bg", "relative_intensity": null, "raman_active": true, "kinetic_energy": "Sr 45%, O 32%, Ta 23%"}, {"frequency_cm-1": 208, "symmetry": "Ag", "relative_intensity": null, "raman_active": true, "kinetic_energy": "O 70%, Sr 18%"}, {"frequency_cm-1": 219, "symmetry": "Ag", "relative_intensity": null, "raman_active": true, "kinetic_energy": "Ta 40%, O 33%, Sr 27%"}, {"frequency_cm-1": 239, "symmetry": "Bu (⊥ b)", "relative_intensity": 12, "raman_active": false, "kinetic_energy": "O 75%"}, {"frequency_cm-1": 247, "symmetry": "Bg", "relative_intensity": null, "raman_active": true, "kinetic_energy": "O 68%, Ta 22%"}, {"frequency_cm-1": 254, "symmetry": "Bg", "relative_intensity": null, "raman_active": true, "kinetic_energy": "O 74%"}, {"frequency_cm-1": 255, "symmetry": "Au (∥ b)", "relative_intensity": 4, "raman_active": false, "kinetic_energy": "O 73%, Ta 19%"}, {"frequency_cm-1": 262, "symmetry": "Ag", "relative_intensity": null, "raman_active": true, "kinetic_energy": "O 55%, Sr 28%, Ta 17%"}, {"frequency_cm-1": 266, "symmetry": "Bu (⊥ b)", "relative_intensity": 71, "raman_active": false, "kinetic_energy": "O 73%, Sr 16%"}, {"frequency_cm-1": 268, "symmetry": "Au (∥ b)", "relative_intensity": 0, "raman_active": false, "kinetic_energy": "O 89%"}, {"frequency_cm-1": 286, "symmetry": "Bg", "relative_intensity": null, "raman_active": true, "kinetic_energy": "O 88%"}, {"frequency_cm-1": 286, "symmetry": "Bu (⊥ b)", "relative_intensity": 100, "raman_active": false, "kinetic_energy": "O 88%"}, {"frequency_cm-1": 287, "symmetry": "Ag", "relative_intensity": null, "raman_active": true, "kinetic_energy": "O 92%"}, {"frequency_cm-1": 313, "symmetry": "Au (∥ b)", "relative_intensity": 5, "raman_active": false, "kinetic_energy": "O 95%"}, {"frequency_cm-1": 326, "symmetry": "Bu (⊥ b)", "relative_intensity": 7, "raman_active": false, "kinetic_energy": "O 96%"}, {"frequency_cm-1": 327, "symmetry": "Bg", "relative_intensity": null, "raman_active": true, "kinetic_energy": "O 93%"}, {"frequency_cm-1": 329, "symmetry": "Ag", "relative_intensity": null, "raman_active": true, "kinetic_energy": "O 95%"}, {"frequency_cm-1": 347, "symmetry": "Au (∥ b)", "relative_intensity": 0, "raman_active": false, "kinetic_energy": "O 92%"}, {"frequency_cm-1": 347, "symmetry": "Bu (⊥ b)", "relative_intensity": 4, "raman_active": false, "kinetic_energy": "O 97%"}, {"frequency_cm-1": 354, "symmetry": "Ag", "relative_intensity": null, "raman_active": true, "kinetic_energy": "O 96%"}, {"frequency_cm-1": 357, "symmetry": "Bg", "relative_intensity": null, "raman_active": true, "kinetic_energy": "O 96%"}, {"frequency_cm-1": 383, "symmetry": "Au (∥ b)", "relative_intensity": 51, "raman_active": false, "kinetic_energy": "O 85%"}, {"frequency_cm-1": 395, "symmetry": "Bu (⊥ b)", "relative_intensity": 21, "raman_active": false, "kinetic_energy": "O 95%"}, {"frequency_cm-1": 397, "symmetry": "Bu (⊥ b)", "relative_intensity": 52, "raman_active": false, "kinetic_energy": "O 93%", "motion": "stretches Ta–O"}, {"frequency_cm-1": 407, "symmetry": "Bg", "relative_intensity": null, "raman_active": true, "kinetic_energy": "O 93%"}, {"frequency_cm-1": 429, "symmetry": "Bu (⊥ b)", "relative_intensity": 14, "raman_active": false, "kinetic_energy": "O 94%"}, {"frequency_cm-1": 440, "symmetry": "Ag", "relative_intensity": null, "raman_active": true, "kinetic_energy": "O 91%"}, {"frequency_cm-1": 441, "symmetry": "Au (∥ b)", "relative_intensity": 53, "raman_active": false, "kinetic_energy": "O 92%"}, {"frequency_cm-1": 458, "symmetry": "Au (∥ b)", "relative_intensity": 0, "raman_active": false, "kinetic_energy": "O 99%", "motion": "stretches Ta–O"}, {"frequency_cm-1": 469, "symmetry": "Bg", "relative_intensity": null, "raman_active": true, "kinetic_energy": "O 97%", "motion": "stretches Ta–O"}, {"frequency_cm-1": 482, "symmetry": "Bg", "relative_intensity": null, "raman_active": true, "kinetic_energy": "O 94%", "motion": "stretches Ta–O"}, {"frequency_cm-1": 490, "symmetry": "Ag", "relative_intensity": null, "raman_active": true, "kinetic_energy": "O 99%", "motion": "stretches Ta–O"}, {"frequency_cm-1": 497, "symmetry": "Bu (⊥ b)", "relative_intensity": 31, "raman_active": false, "kinetic_energy": "O 98%", "motion": "stretches Ta–O"}, {"frequency_cm-1": 512, "symmetry": "Bg", "relative_intensity": null, "raman_active": true, "kinetic_energy": "O 97%", "motion": "stretches Ta–O"}, {"frequency_cm-1": 516, "symmetry": "Au (∥ b)", "relative_intensity": 4, "raman_active": false, "kinetic_energy": "O 97%", "motion": "stretches Ta–O"}, {"frequency_cm-1": 540, "symmetry": "Ag", "relative_intensity": null, "raman_active": true, "kinetic_energy": "O 100%", "motion": "stretches Ta–O"}, {"frequency_cm-1": 541, "symmetry": "Bu (⊥ b)", "relative_intensity": 75, "raman_active": false, "kinetic_energy": "O 91%", "motion": "stretches Ta–O"}, {"frequency_cm-1": 546, "symmetry": "Au (∥ b)", "relative_intensity": 39, "raman_active": false, "kinetic_energy": "O 95%", "motion": "stretches Ta–O"}, {"frequency_cm-1": 609, "symmetry": "Ag", "relative_intensity": null, "raman_active": true, "kinetic_energy": "O 93%", "motion": "stretches Ta–O"}, {"frequency_cm-1": 619, "symmetry": "Au (∥ b)", "relative_intensity": 1, "raman_active": false, "kinetic_energy": "O 98%", "motion": "stretches Ta–O"}, {"frequency_cm-1": 620, "symmetry": "Bg", "relative_intensity": null, "raman_active": true, "kinetic_energy": "O 98%", "motion": "stretches Ta–O"}, {"frequency_cm-1": 634, "symmetry": "Ag", "relative_intensity": null, "raman_active": true, "kinetic_energy": "O 98%", "motion": "stretches Ta–O"}, {"frequency_cm-1": 637, "symmetry": "Bu (⊥ b)", "relative_intensity": 64, "raman_active": false, "kinetic_energy": "O 91%", "motion": "stretches Ta–O"}, {"frequency_cm-1": 645, "symmetry": "Ag", "relative_intensity": null, "raman_active": true, "kinetic_energy": "O 98%", "motion": "stretches Ta–O"}, {"frequency_cm-1": 663, "symmetry": "Au (∥ b)", "relative_intensity": 55, "raman_active": false, "kinetic_energy": "O 91%", "motion": "stretches Ta–O"}, {"frequency_cm-1": 668, "symmetry": "Bg", "relative_intensity": null, "raman_active": true, "kinetic_energy": "O 92%", "motion": "stretches Ta–O"}, {"frequency_cm-1": 748, "symmetry": "Bu (⊥ b)", "relative_intensity": 9, "raman_active": false, "kinetic_energy": "O 100%", "motion": "stretches Ta–O"}, {"frequency_cm-1": 748, "symmetry": "Bg", "relative_intensity": null, "raman_active": true, "kinetic_energy": "O 98%", "motion": "stretches Ta–O"}, {"frequency_cm-1": 758, "symmetry": "Au (∥ b)", "relative_intensity": 8, "raman_active": false, "kinetic_energy": "O 98%", "motion": "stretches Ta–O"}, {"frequency_cm-1": 764, "symmetry": "Ag", "relative_intensity": null, "raman_active": true, "kinetic_energy": "O 97%", "motion": "stretches Ta–O"}]}, "structure": {"cell": {"a": 9.884, "b": 9.082, "c": 9.61, "beta": 112.72}, "sites": [["Sr", "4e", 0, 0.2393, 0.25], ["Sr", "8f", 0.1845, 0.0534, 0.0027], ["Ta", "8f", 0.0668, 0.357, 0.6228], ["O", "8f", 0.0467, 0.4499, 0.4134], ["O", "8f", 0.0552, 0.1774, 0.5208], ["O", "8f", 0.1199, 0.2914, 0.8459], ["O", "8f", 0.2311, 0.0886, 0.297]], "relaxed_in": "r²SCAN", "starting_structure": "a calculated one from the Alexandria database"}, "ground_state": {"method": "r²SCAN", "program": "dft", "energy_above_hull_meV_per_atom": 68, "magnetic_order": "none"}, "notes_on_the_results": {"notes": ["The Born charges, as means over directions and each element's atoms, are 2.54 for Sr, 4.89 for Ta and −2.17 for O. A line's dipole needn't follow from the mean Born charges, since their principal values run from −3.61 to −1.15 for O."]}, "run_times": {"this_property": ["r²SCAN DFPT Γ-point phonons, permittivity and Born charges with their ground state (26 atoms, 30 k-points, further k-points of its own for the field's response): 79 s on 16 vCPUs (AMD EPYC)."]}}